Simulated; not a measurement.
{"formula": "CoPd5Cu6", "space_group": "Immm", "property": "magnetic ground state among collinear orders", "method": {"name": "r²SCAN", "program": "dft", "known_error": "On metals of V to Ni other than oxides and halides in our tests, it told rightly whether a magnet has a net moment or is an antiferromagnet in 82 of 96, made strong magnets' net moments 14% too large on average, and gave moments to 13 of 22 that have no magnetic order. Its competing phases and elements may have used any of our builds. Put on one zero, their energies agreed within 0.13 meV per atom in nine of ten, but about one magnetic run in fifty ended in another state."}, "notes": ["The moments are spins alone, and a site's is that within a sphere whose radius is about 0.4 of its atom's shortest bond.", "A label such as Cu1 counts that element's sites, in the structure's order.", "r²SCAN puts the magnetic metals Cr, Fe and Co too low in energy beside many of their compounds, so one that has been made can seem unstable, most of all where that element is among its competing phases.", "Plain r²SCAN's moments in the antiferromagnetic metals that we tested were about right where the measured ones are large, but 1 to 2 μB too high where those are about 2 μB or less. Plain r²SCAN also gives moments, small or large, to many metals that have no magnetic order."], "caution": "Some of these results are doubtful; see the notes after them.", "values": {"magnetic_order": "antiferromagnetic", "kind_of_order_is_decided_in_this_method": true, "net_moment_μB_per_formula_unit": 0.0, "site_moments_μB": {"Co": [1.97, -1.97], "Cu1": [0.03, -0.03]}, "list_of_orders": [{"order": "the ground state's order (spins opposed in none of the Co–Co pairs at 4.20 Å, all at 5.91 Å and 2/3 at 7.26 Å)", "energy_meV_per_magnetic_atom": -2.2}, {"order": "parallel spins", "energy_meV_per_magnetic_atom": 0}, {"order": "spins opposed in all of the Co–Co pairs at 4.20 Å, all at 5.91 Å and 1/3 at 7.26 Å", "energy_meV_per_magnetic_atom": 4.4}, {"order": "spins opposed in none of the Co–Co pairs at 4.20 Å, none at 5.91 Å and 2/3 at 7.26 Å", "energy_meV_per_magnetic_atom": 4.6}]}, "structure": {"cell": {"a": 4.198, "b": 5.912, "c": 12.574}, "sites": [["Co", "2a", 0, 0, 0], ["Pd", "2d", 0.5, 0, 0.5], ["Pd", "4i", 0, 0, 0.3353], ["Pd", "4j", 0.5, 0, 0.1699], ["Cu", "4h", 0, 0.262, 0.5], ["Cu", "8l", 0, 0.2435, 0.1633]], "relaxed_in": "r²SCAN", "starting_structure": "a calculated one from the Alexandria database"}, "ground_state": {"method": "r²SCAN", "program": "dft", "energy_above_hull_meV_per_atom": 39}, "notes_on_the_results": {"notes": ["By their coarse meshes of k-points, the list's energies can be several meV off.", "The crystal's relaxation moved far from the starting structure.", "Spins are parallel out to 4.20 Å, and opposed in all of the Co–Co pairs at 5.91 Å and in 2/3 at 7.26 Å. The spins form alternating (011) layers, 5.3 Å apart.", "This is the lowest state found from 16 collinear starts. The list's distances and energies, per Co, are from rougher runs with fewer k-points, on one structure close to the final one. With the two compared states relaxed and with the full k-points, this state lies 5.0 meV per Co below parallel spins. The list leaves out further states, from +97 up."]}}